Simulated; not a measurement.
{"formula": "Ca5Sn2As6", "space_group": "Pbam", "property": "refractive index and optical absorption", "method": {"name": "r²SCAN+rVV10 by independent particles, moved to HSE06's gap, without excitons, local fields, phonons or spin–orbit coupling", "program": "dft", "known_error": "In our tests on 54 crystals with direct gaps over 1.2 eV, it missed the refractive index measured below the gap by 3% on average, while Abbe numbers were about a quarter too high, and absorption near the edge was often only half the measured."}, "caution": "Some of these results are doubtful; see the notes after them.", "structure": {"cell": {"a": 11.806, "b": 13.577, "c": 4.124}, "sites": [["Ca", "2a", 0, 0, 0], ["Ca", "4g", 0.1234, 0.2396, 0], ["Ca", "4g", 0.128, 0.5656, 0], ["Sn", "4h", 0.2141, 0.8927, 0.5], ["As", "4g", 0.1259, 0.7982, 0], ["As", "4h", 0.0674, 0.3877, 0.5], ["As", "4h", 0.1693, 0.0808, 0.5]], "relaxed_in": "r²SCAN+rVV10", "starting_structure": "a calculated one from the Materials Project"}, "values": {"refractive_index_at_long_wavelengths": 3.33, "electronic_permittivity": 11.1, "refractive_index_at_589_nm": 3.91, "refractive_index_at_589_nm_by_polarisation": {"along a": 3.87, "along b": 3.95, "along c": 3.93}, "birefringence_at_long_wavelengths": 0.266, "birefringence_at_589_nm": 0.08, "abbe_number": null, "onset_of_direct_absorption_at_1_per_μm_eV": 1.01, "onset_above_band_gap_eV": 0.21, "onset_of_direct_absorption_at_10_per_μm_eV": 1.83, "direct_absorption_at_589_nm_per_μm": 22, "efficiency_of_an_ideal_solar_cell_0.5_μm_thick_by_direct_absorption_percent": 22.5}, "ground_state": {"method": "r²SCAN+rVV10", "program": "dft", "energy_above_hull_meV_per_atom": 0, "magnetic_order": "none"}, "notes_on_the_results": {"notes": ["Every transition is moved up by 0.26 eV, which makes the least direct gap 0.90 eV, as in HSE06. The band gap in HSE06 is 0.80 eV, and without phonons nothing is absorbed between the two.", "The transition across r²SCAN+rVV10's least direct gap, at Γ, is allowed: its Kane energy 2|p|²/m is 1.60 eV, as a mean over polarisations (0.00 along a, 4.8 along b and 0.00 along c).", "Some polarisation reaches 1 per μm at 0.92 eV, and at 1.33 eV all of them do, a spread of 0.42 eV. By axis, it is first reached at 1.14 eV along a, 0.92 eV along b and 1.33 eV along c.", "Up to 8 eV, the mean ε₂, smoothed, has a peak of 15 at 3.8 eV.", "Light of 589 nm lies above the direct gap, so the index there is the real part of a complex one, which we haven't tested and which can change fast with the wavelength. The mean index doesn't rise from 656 nm to 486, where it is 3.88 and 3.78, so it has no Abbe number.", "Sunlight (AM1.5G) offers 54.4 mA/cm² above the band gap of 0.80 eV, of which a film 500 nm thick on a mirror, with no reflection at its front, absorbs 47.5 by direct transitions. With only the radiative loss of a perfect absorber with that gap, a film's efficiency would be 22.5%.", "Spin–orbit coupling, which is left out, narrows the least direct gap by 0.07 eV, and may move the onsets by as much.", "The onsets share the error of HSE06's gap. In our tests on 27 semiconductors to which it gave under 1 eV, HSE06 missed the measured gap by 0.2 eV on average.", "The remaining notes are on the crystal's structure and ground state.", "At its size, the gap in r²SCAN+rVV10 is typically 20 to 40% too narrow, by our tests, and can be under half the real one."]}, "run_times": {"this_property": ["HSE06 single point with band energies (26 atoms, 24 k-points, bands at 8 k-points): 63 s on 32 vCPUs (AMD EPYC).", "r²SCAN+rVV10 single point with independent-particle optics, 2 runs (26 atoms, 60 k-points): 29 s (1 k-point for the optics, 89 empty bands) and 20 min (170 empty bands) on 16 vCPUs (AMD EPYC).", "Together these used 6.2 vCPU-hours."]}}